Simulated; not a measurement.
{"formula": "Mn3S4", "space_group": "Fd-3m", "property": "relaxed structure and formation energy", "method": {"name": "r²SCAN", "program": "dft", "known_error": "On magnetic metals in our tests, it missed measured formation enthalpies by 0.08 eV per atom and volumes by 2% on average. Its competing phases and elements may have used any of our builds. Put on one zero, their energies agreed within 0.13 meV per atom in nine of ten, but about one magnetic run in fifty ended in another state."}, "notes": ["A learned potential took the relaxation's first steps, and DFT finished it. No distortion of lower symmetry was looked for, except any that an order of spins or orbitals brings, so the crystal may be unstable against one.", "The hull is built from a list of measured and predicted phases of these elements, in the same method. Most of those were relaxed by a learned potential and then loosely by DFT, which in a few left the potential's cell as it was.", "In our tests the cohesive energies of 22 transition metals missed by 0.4 eV per atom on average, and a compound carries its elements' errors in proportion.", "The states at the Fermi level are averaged over about 0.1 eV.", "A label such as Mn1 counts that element's sites, in the structure's order.", "The formation energy is relative to antiferromagnetic δ-Mn (lower in r²SCAN than its usual form) and orthorhombic S₈.", "Without a U, r²SCAN can turn an insulating sulfide or selenide with moments into a metal, as r²SCAN did GaV₄S₈ in our tests, though most such metals had no gap in HSE06 either.", "r²SCAN can give a metal moments that are too large, or that the real one lacks, and can choose the wrong order.", "r²SCAN's large moments on Mn made several metals' volumes over 5% too large in our tests."], "caution": "Some of these results are doubtful; see the notes after them.", "values": {"formation_energy_eV_per_atom": -0.944, "energy_above_hull_meV_per_atom": 31, "cohesive_energy_eV_per_atom": 4.02, "band_gap_eV": 0.0, "states_at_fermi_level_per_eV_per_atom": 0.49, "unenhanced_sommerfeld_coefficient_mJ_per_K2_per_mol_of_atoms": 1.17, "density_g_per_cm3": 3.68, "volume_Å3_per_atom": 18.91, "magnetic_order": "ferrimagnetic", "kind_of_order_is_decided_in_this_method": false, "net_moment_μB_per_formula_unit": 8.0, "dimensions_of_bonding": 3, "is_polar": false, "nearest_neighbours_Å": {"Mn–S": 2.37}, "neighbours": {"Mn1": "4 S at 2.37 Å [MnS₄ tetrahedron]", "Mn2": "6 S at 2.46 Å [MnS₆ octahedron, angles 86 to 94°]", "S": "4 Mn (1 at 2.37 and 3 at 2.46 Å)"}, "shortest_distances_of_other_pairs_Å": {"Mn–Mn": 3.6}, "lowest_mixture_of_other_formulas": [{"formula": "MnS", "space_group": "F-43m", "share_of_atoms": 0.571, "formation_energy_eV_per_atom": -1.12, "structure_is_from": "the Materials Project"}, {"formula": "MnS2", "space_group": "P-3m1", "share_of_atoms": 0.429, "formation_energy_eV_per_atom": -0.782, "structure_is_by_analogy": true}], "energy_above_that_mixture_meV_per_atom": 31}, "structure": {"origin_choice": 2, "cell": {"a": 10.192}, "sites": [["Mn", "8a", 0.125, 0.125, 0.125], ["Mn", "16d", 0.5, 0.5, 0.5], ["S", "32e", 0.2591, 0.2591, 0.2591]], "relaxed_in": "r²SCAN", "before_relaxation": {"source": "a calculated one from the Alexandria database", "space_group": "Fd-3m", "origin_choice": 2, "cell": {"a": 9.836}, "sites": [["Mn", "8a", 0.125, 0.125, 0.125], ["Mn", "16d", 0.5, 0.5, 0.5], ["S", "32e", 0.2612, 0.2612, 0.2612]]}}, "notes_on_the_results": {"notes": ["Through its 4 S, Mn1 shares corners with 12 Mn (Mn–S–Mn 122°). Through its 6 S, Mn2 shares edges with 6 Mn, and corners with 6 Mn (Mn–S–Mn 122°).", "Another structure of this formula, one built by analogy with a form of V₃S₄, in space group P-1, lies 10 meV per atom below the crystal. That structure has a formation energy of −0.954 eV per atom and 18.3 Å³ per atom, and is listed with 7 atoms in its primitive cell. On its own mesh of k-points, that structure's gap is 0.1 eV in r²SCAN (a full calculation may find another magnetic order, and a gap that differs by about 1 eV).", "The MnS in the mixture lies 45 meV per atom below its usual form, which is in space group Fm-3m (COD 9008675).", "The relaxed crystal is itself among the listed phases, one built by analogy with a form of Co₃S₄.", "The magnetic order is undecided, since the lowest states are too close to rank with confidence.", "The Mn ions lie on a symmetry axis and, by a rough count from the net moment, may have their d level partly filled, and no run started from a Jahn–Teller distortion that alternates from ion to ion. So r²SCAN could have missed a gap that needs such a distortion, or an order of the orbitals or charges.", "In its magnetic order, a distortion shifts atoms by up to 0.04 Å, which is averaged out in the structure that is given. Before that averaging, Mn2 has 6 S (3 at 2.44 and 3 at 2.48 Å)."]}, "run_times": {"relaxation_and_ground_state": ["The learned potential PET-OMat, first guess at the structure, which DFT may not use (14 atoms): 8 s on 4 vCPUs (Intel Xeon).", "r²SCAN single point, 14 runs (14 atoms, spin-polarised): from 12 s (4×4×4 k-mesh) to 61 s (7×7×7 k-mesh) on 4 vCPUs (Intel Xeon), summing to 6.6 min.", "r²SCAN single point (28 atoms, 64 k-points, spin-polarised, light settings): 26 s on 16 vCPUs (Intel Xeon).", "r²SCAN relaxation, 3 runs (14 atoms, spin-polarised, 5 steps): from 10 s (6×6×6 k-mesh) to 19 s (5×5×5 k-mesh) on 16 vCPUs (Intel Xeon), summing to 43 s.", "r²SCAN single point with band energies (14 atoms, 7×7×7 k-mesh, bands at 47 k-points, spin-polarised): 37 s on 16 vCPUs (Intel Xeon).", "r²SCAN single point with band energies (14 atoms, 7×7×7 k-mesh, bands at 2 k-points, spin-polarised): 63 s on 4 vCPUs (Intel Xeon).", "Together these used 60 vCPU-minutes."]}}